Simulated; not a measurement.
{"formula": "Mn2AsP", "space_group": "Pmmn", "property": "Bader charges", "method": {"name": "r²SCAN, with Bader's analysis of the density", "program": "our DFT code", "known_error": "In our tests on over 100 crystals, our DFT code's and VASP's mean charges of an element differed by 0.01 e in the median, and by about 0.3 e at most, in perchlorates, where our DFT code's match a calculation with all the electrons."}, "notes": ["A Bader charge is not an oxidation state: in a salt it's usually smaller, and in an alloy it also counts how the atoms share the space.", "Our own script averages the atoms' charges, and gives any maximum of the density on a bond between two like atoms of a non-metal or metalloid to those atoms.", "Electrons between the atoms, as in an electride, count as an atom's unless the density has a maximum there.", "The remaining notes are on the crystal's structure and ground state.", "r²SCAN can give a metal moments that are too large, or that the real one lacks, and can choose the wrong order.", "r²SCAN's large moments on Mn made several metals' volumes over 5% too large in our tests."], "caution": "The crystal's structure or ground state is in some doubt; see the notes after the results.", "values": {"mean_charges_e": {"Mn": 0.92, "As": -0.74, "P": -1.09}, "mean_basin_volumes_Å3": {"Mn": 10.8, "As": 22.1, "P": 19.7}}, "structure": {"origin_choice": 2, "cell": {"a": 3.604, "b": 5.744, "c": 6.132}, "sites": [["Mn", "4e", 0.25, 0.0005, 0.2217], ["As", "2a", 0.25, 0.25, 0.5826], ["P", "2b", 0.25, 0.75, 0.9082]], "relaxed_in": "r²SCAN", "starting_structure": "a calculated one from the Open Quantum Materials Database"}, "ground_state": {"method": "r²SCAN", "program": "our DFT code", "energy_above_hull_meV_per_atom": 11, "magnetic_order": "antiferromagnetic"}, "notes_on_the_results": {"notes": ["The remaining notes are on the crystal's structure and ground state.", "The crystal's relaxation moved far from the starting structure.", "The crystal's relaxation began in space group P2_1/m with 8 atoms in the primitive cell, and ended within 0.03 Å of the higher symmetry of space group Pmmn.", "Against the structure on which the magnetic orders were first compared, the lowest one's relaxation strains the crystal by up to 3.3% and shifts atoms by up to 0.07 Å."]}, "run_times": {"this_property": ["Our DFT code, r²SCAN single point with Bader charges (16 atoms, 336 k-points, spin-polarised): 41 s on 16 vCPUs (AMD EPYC)."]}}